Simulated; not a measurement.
{"formula": "AgPtF5", "space_group": "C2/c", "property": "orbital make-up of the electronic states", "method": {"name": "r²SCAN, with Löwdin's projections of the states", "program": "our DFT code", "known_error": "In our tests on 61 crystals, our DFT code and VASP agreed within 0.05 eV on a centre and 1 point on a share nine times in ten, but another choice of orbitals often changes a share by 10 to 60% of itself, and typically moves a centre by 0.1 eV, or by 0.3 for an early metal's d and 0.7 for a metal's p."}, "notes": ["Our DFT code projects the states on free atoms' orbitals, made orthogonal by Löwdin's method, and our own script averages over energy, so counts and shares are approximate.", "A shell's centre is the mean energy of the middle 80% of its filled states, over all its element's atoms, and its marks are the means around their 10% and 90% points. Its count includes its share of the bonds, so a formally empty shell has one too.", "What a shell has below the lowest energy that is counted, as in the 2s bands of N, O and F, is left out, so its count can be short.", "Energies are from the valence-band top, and states are counted down to −12 eV. A shell may have gaps between its marks, so its centre is a mean and needn't be a level. Weight in a distant band can pull a mark far out, and the centre too.", "The shares of the highest filled and the lowest empty state are means over any states that are degenerate with them. Those within 0.3 eV can differ, since a flatter band nearby can outweigh that state.", "The rest of the states lies in shells that aren't named, such as most elements' outer s, or in no orbital, as between the atoms. Most metals' empty p shells aren't projected on, so their neighbours' counts and shares take in part of that weight.", "These states are calculated without spin–orbit coupling, which would split Pt 5d.", "The remaining notes are on the crystal's structure and ground state.", "r²SCAN puts Cu's and Ag's filled d levels too high, so such a compound's gap is typically 1 to 2 eV too narrow, and can close."], "caution": "The crystal's structure or ground state is in some doubt; see the notes after the results.", "values": {"filled_shells": {"Ag 4d": {"electrons_per_atom": 9.8, "centre_eV": -0.9, "lower_mark_eV": -2.7, "upper_mark_eV": -0.2}, "Pt 5d": {"electrons_per_atom": 7.4, "centre_eV": -3.89, "lower_mark_eV": -7.4, "upper_mark_eV": -0.8}, "F 2p": {"electrons_per_atom": 5.6, "centre_eV": -4.37, "lower_mark_eV": -7.2, "upper_mark_eV": -1.7}}, "shares_within_0.3_eV_of_the_valence_band_top_percent": {"Ag 4d": 64, "F 2p": 23, "Pt 5d": 11, "the rest": 2}, "shares_within_0.3_eV_of_the_conduction_band_bottom_percent": {"Pt 5d": 54, "F 2p": 26, "Ag 4d": 9, "the rest": 11}, "shares_of_the_highest_filled_state_percent": {"Ag 4d": 70, "F 2p": 22, "Pt 5d": 6, "the rest": 2}, "shares_of_the_lowest_empty_state_percent": {"Pt 5d": 57, "F 2p": 24, "Ag 4d": 6, "the rest": 13}}, "structure": {"cell": {"a": 8.794, "b": 6.916, "c": 7.438, "beta": 110.83}, "sites": [["Ag", "4e", 0, 0.47, 0.25], ["Pt", "4a", 0, 0, 0], ["F", "4e", 0, 0.101, 0.25], ["F", "8f", 0.054, 0.2693, 0.9735], ["F", "8f", 0.2276, 0.0725, 0.6236]], "relaxed_in": "r²SCAN", "starting_structure": "a calculated one from the Alexandria database"}, "ground_state": {"method": "r²SCAN", "program": "our DFT code", "energy_above_hull_meV_per_atom": 33, "magnetic_order": "none"}, "notes_on_the_results": {"notes": ["The remaining notes are on the crystal's structure and ground state.", "The crystal lies 33 meV per atom above another structure of this formula, one built by analogy with a form of AgGeF₅, in space group C2/c too but with its atoms arranged differently."]}, "run_times": {"this_property": ["Our DFT code, r²SCAN single point with density of states (14 atoms, 180 k-points, 968-point k-mesh for the density of states): 27 s on 16 vCPUs (AMD EPYC)."]}}